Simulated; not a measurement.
{"formula": "Zr3Ti2Ga3", "space_group": "P6_3/mcm", "property": "magnetic moments under pressure", "method": {"name": "r²SCAN, from cells of slightly less and more volume with the shape and atoms relaxed, at 0 K", "program": "dft", "known_error": "In our tests of r²SCAN on three strongly magnetic metals, the net moment's fall with pressure was within 12% of the measured one in two of them, but three times too small in YFe₂, and in 29 crystals whose d ln m/d ln V was 1 or more, another meta-GGA found no magnetic order in half, and typically differed by a factor of two in the rest."}, "notes": ["The remaining notes are on the crystal's structure and ground state.", "r²SCAN can give a metal moments that are too large, or that the real one lacks, and can choose the wrong order."], "caution": "The crystal's structure or ground state is in some doubt; see the notes after the results.", "values": {"log_moment_slope_with_log_volume": 1.77, "hydrostatic_bulk_modulus_GPa": 117}, "structure": {"cell": {"a": 7.928, "c": 5.491}, "sites": [["Zr", "6g", 0.2443, 0, 0.25], ["Ti", "4d", "1/3", "2/3", 0], ["Ga", "6g", 0.5999, 0, 0.25]], "relaxed_in": "r²SCAN", "starting_structure": "a measured one from the Crystallography Open Database"}, "ground_state": {"method": "r²SCAN", "program": "dft", "energy_above_hull_meV_per_atom": 0, "magnetic_order": "ferromagnetic", "kind_of_order_is_decided_in_this_method": false}, "notes_on_the_results": {"notes": ["With 2% less and more volume (steps of 0.02 in ln V), and the shape and atoms relaxed, in the same magnetic order, the pressure changes by +2.43 and −2.26 GPa, which is a bulk modulus of 117 GPa. Each 1% of volume changes a by 0.30% and c by 0.40%.", "The integral of the spin density's size, which is 0.26 μB per atom, changes by −3.53% when squeezed and by +3.56% when stretched, so d ln m/d ln V is 1.77. The net moment changes by −0.040 and +0.039 μB per formula unit.", "The remaining notes are on the crystal's structure and ground state.", "The magnetic order is undecided, since the lowest states are too close to rank with confidence."]}, "run_times": {"this_property": ["r²SCAN relaxation in a fixed cell, 5 runs (16 atoms, 441 k-points, spin-polarised): from 22 s (1 step) to 40 s (3 steps) on 16 vCPUs (AMD EPYC), summing to 2.6 min."]}}